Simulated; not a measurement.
{"formula": "Ti12CuZn3", "space_group": "P4/mmm", "property": "magnetocrystalline anisotropy and orbital moments", "method": {"name": "r²SCAN with spin–orbit coupling, in the projected form, by second variation, summed by tetrahedra, without the spins' canting", "program": "dft", "known_error": "On 20 ferromagnetic metals in our tests, given their measured structures and orders, it had the measured easy direction for 16 and the anisotropy constant within a factor of two for 10, but another order can reverse its sign. r²SCAN has no unique form for spins that can tilt. On 60 random magnets with small cells, in the DFT code but with smearing, older PAW data and coarser k-meshes, the spin–orbit part in its multicollinear form, which we trust less, differed from the projected form's by a median of 21%, and had the other sign for 6."}, "notes": ["The anisotropy is for 0 K, and includes the dipolar energy. We haven't tested the orbital moments against measurements.", "The remaining notes are on the crystal's structure and ground state.", "r²SCAN can give a metal moments that are too large, or that the real one lacks, and can choose the wrong order."], "values": {"anisotropy_constant_MJ_per_m3": 0.0001, "anisotropy_energy_meV_per_magnetic_atom": 0.0, "easy_axis": "c", "direction_is_clear_of_the_k_point_error": false, "orbital_moments_μB": {"spins along c": {"Ti4": -0.007, "Ti5": -0.008}, "spins along a": {"Ti4": -0.008, "Ti5": -0.01}}}, "structure": {"cell": {"a": 4.006, "c": 15.94}, "sites": [["Ti", "1a", 0, 0, 0], ["Ti", "1b", 0, 0, 0.5], ["Ti", "2g", 0, 0, 0.2483], ["Ti", "4i", 0, 0.5, 0.1228], ["Ti", "4i", 0, 0.5, 0.3744], ["Cu", "1c", 0.5, 0.5, 0], ["Zn", "1d", 0.5, 0.5, 0.5], ["Zn", "2h", 0.5, 0.5, 0.2483]], "relaxed_in": "r²SCAN", "starting_structure": "a calculated one from the Alexandria database"}, "ground_state": {"method": "r²SCAN", "program": "dft", "energy_above_hull_meV_per_atom": 48, "magnetic_order": "antiferromagnetic"}, "notes_on_the_results": {"notes": ["In the calculated order, spins are opposed in all of the Ti4–Ti4 pairs at 2.83 Å and in all of the Ti5–Ti5 pairs at 2.83 Å. An element's sites are numbered as they come in the structure. The real crystal's pattern can be another.", "Spin–orbit coupling is added to the collinear state by second variation. In r²SCAN the spin moments within atomic spheres are Ti4 ±0.55, Ti5 ±0.62 μB.", "The easy axis comes out as c. Spins at right angles to it, along a, cost 0.0000 meV per magnetic atom more, so K = 0.0001 MJ/m³, to within about 0.0082 from the k-points and how they are summed. K is too near its error, so which direction is easier isn't settled.", "In meV per magnetic atom, the energy along a less that along c is made of −0.0015 from spin–orbit coupling in second variation with smearing, −0.0004 from removing the smearing and +0.0019 from the dipolar fields between the atoms (without a sample's shape). Half the change in each element's spin–orbit energy is Ti −0.0013, Cu +0.0005, Zn −0.0008. That splits what two elements cause together equally between them, and would add up to the first part if second order were exact.", "Orbital moments are means over a site's atoms, projected on orthogonalised (Löwdin) atomic orbitals, in second variation, and positive where parallel to the atom's spin.", "The dipolar part is summed over the spin density of the run without spin–orbit coupling. It leaves out each atom's field on itself, taking an atom to be all the points that lie nearest to it. With touching spheres as the atoms, it would be +0.0022 meV per magnetic atom, in place of +0.0019.", "In its projected form, r²SCAN sees the spin density only along the direction that is being tested, so a tilt of the spins away from that direction has no exchange field. Symmetry lets the spins cant when they lie along some of these directions. The projected form leaves out the energy of that canting, which can exceed the whole anisotropy, and reverse its sign.", "The finest k-mesh has 1,944 points. The directions' energies are summed on it by tetrahedra, which have no smearing but converge more slowly with the k-mesh. The density, the spin and orbital moments and the elements' shares have a Gaussian smearing of 0.1 eV. The PAW data and the cutoff, of 495 eV, are the defaults of the DFT code."]}, "run_times": {"this_property": ["r²SCAN single point (16 atoms, 243 k-points, spin-polarised): 73 s on 8 vCPUs (Intel Xeon).", "NumPy and SciPy, dipolar sum over the spin density: 11 s on 8 vCPUs (Intel Xeon).", "r²SCAN single point with force-theorem magnetic anisotropy, continued from the converged state (16 atoms, 243 k-points, 1,944-point k-mesh for the non-self-consistent bands, spin-polarised): 14 min on 8 vCPUs (Intel Xeon).", "Together these used 2.1 vCPU-hours."]}}